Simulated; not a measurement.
{"title": "Co-reactant's ligand exchange, on α-cristobalite SiO₂(101) with 4.9 single silanols per nm²: first BMe₃ binds at O–H and loses Me as CH₄; and in this step H₂O replaces the grafted group's Me with OH, releasing CH₄", "sort": "co-reactant's ligand exchange", "process": "Steps of this sort occur in a co-reactant's half-cycle of atomic layer deposition. These molecules and this surface are one of many combinations that were calculated for comparison, and need not be a working process.", "equation": "O–BMe₂* + H₂O → O–BMe(OH)* + CH₄", "notation": "A star marks what is bound to the surface. The atoms before a grafted atom count the surface's hydrogens that its ligands have taken, and it may be bonded to more. Me is methyl.", "surface": "α-cristobalite SiO₂(101) with 4.9 single silanols per nm², carrying the product of O–H* + BMe₃ → O–BMe₂* + CH₄. Its B atom is bonded to one O of the face's own", "molecules": ["BMe₃, trimethylborane", "H₂O, water", "CH₄, methane"], "series": [{"series": "on α-cristobalite SiO₂(101) with 4.9 single silanols per nm²: first MMe₃ binds at O–H and loses Me as CH₄; and in this step H₂O replaces the grafted group's Me with OH, releasing CH₄", "what_changes": "the central atom M", "here": "B"}, {"series": "on α-cristobalite SiO₂(101) with 4.9 single silanols per nm²: first BL₃ binds at O–H and loses L as HL; and in this step H₂O replaces the grafted group's L with OH, releasing HL", "what_changes": "the ligand L", "here": "Me"}, {"series": "on α-cristobalite SiO₂(101) with 4.9 single silanols per nm²: first BMe₃ binds at O–H and loses Me as CH₄; and in this step HY replaces the grafted group's Me with Y, releasing CH₄", "what_changes": "the molecule HY", "here": "H₂O"}, {"series": "on α-cristobalite SiO₂(101) with 4.9 single silanols per nm²: first BMe₃ binds at O–H and loses Me as CH₄; and in this step H₂O replaces the grafted group's Me with OH, releasing CH₄, with or without a helper, whose own adsorption counts in energies from the gas", "what_changes": "the helping molecule", "here": "none"}], "method": {"slab": "The slab was cut from the bulk crystal, with two sheets of tetrahedra. Its lowest layers are held at the bulk's places, and their cut bonds are capped with H. Its top was annealed with the learned potential PET-MAD-S 1.6, and r²SCAN+rVV10 then chose among several forms. The cell has r²SCAN+rVV10's own lattice constants. For this record DFT relaxed all but the 40 held atoms of the slab's 120 (BSi₃₂C₂H₂₁O₆₄), in a periodic cell of 12.86 by 12.86 Å at 99° (1.63 nm²) that is 25 Å high. Any DFT that went into making the slab beforehand, as for its lattice constants, was done in our DFT code, another plane-wave PAW code.", "dft": "Plane-wave PAW DFT in VASP 6.6.1, with a cutoff of 500 eV, the Γ point alone, Gaussian smearing of 0.01 eV and a dipole correction. Each gas is one molecule in a box, at the same cutoff. The PAW datasets are VASP's B_GW, C_GW_new, H_GW, O_GW_new and Si, whose projectors are applied in real space on slabs. Structures were converged on r²SCAN+rVV10's own forces, to 0.03 eV/Å unless a doubt says otherwise, by our optimiser, in which a learned potential only chooses the next point. Each energy is then a single point from a fresh start, with its total moment held at a whole number. Where a closed shell on a slab had orbitals that polarise easily, or a narrow gap, a start with opposed moments was tried too, and a triplet if that won, if the gap was narrow or, in r²SCAN+rVV10, if one atom had filled and empty levels close together. A molecule with a small gap was tried at other total moments. Other methods began from r²SCAN+rVV10's moments, and on a slab kept an open shell's total. The lowest state is given, and that search can miss a lower one. The values in HSE06-D3(BJ), rev-vdW-DF2 and RPBE are such single points on r²SCAN+rVV10's structures, and not those methods' own minima or saddles. RPBE has no dispersion term, so can put a state that dispersion binds, as it does a large adsorbed molecule, far too high. Short launches in RPBE start each run, seed its spins, and print the charges of r²SCAN+rVV10's orbitals, which they then hold still. Their energies and forces, of which VASP can warn, aren't used.", "search": "Paths were searched with the potential PET-MAD (PET-MAD-S 1.6, learned from r²SCAN without spin), with D3(BJ) added. From 6 choices of reacting atoms it relaxed 199 poses with the bonds half made, tried to climb from 32 of them to saddles, and drove the bonds from 20 other starts, and found 46 paths, repeats included. The choices were of these sorts: at the grafted B, with the molecule's hydrogen going straight to the Me; at the grafted B, with the molecule's proton passed on by an OH bonded to one Si. A second learned potential made 153 further searches for saddles and relaxed 200 poses of the adsorbed gas. 9 of the lowest paths were then tried in DFT. The record gives one that runs downhill from the gas if there is one, and otherwise the lowest, preferring those without side reactions. Each saddle has a negative curvature in DFT, and was followed down on both sides. A lower path, or another reaction altogether, may exist. Any barrier between the gas and the path's start wasn't searched for in DFT.", "clusters": "A value “on a cluster” is the slab's in HSE06-D3(BJ), plus the named method's less HSE06-D3(BJ)'s on C2H13BO3Si, which is cut from each structure around the reacting atoms, with H on its 4 cut bonds. A gas is its own cluster. Those runs are PySCF's, all-electron and scalar-relativistic (X2C), with density fitting and no counterpoise correction. The functionals are in x2c-TZVPPall with added diffuse functions, and the VV10 and rVV10 terms are evaluated on densities that were converged without them. CCSD(T) is on restricted Hartree–Fock orbitals in x2c-TZVPPall, with a frozen core, and without the empty natural orbitals that MP2 and HSE06 hardly fill. MP2 adds those orbitals and the step to x2c-QZVPPall with diffuse functions, without extrapolating. Whatever the cluster leaves out, such as most of a molecule's binding by dispersion, stays the hybrid's. As a test of the cut, the change from r²SCAN+rVV10 to HSE06-D3(BJ) in the barrier differs by 0.07 eV between cluster and slab, or 5% of that value. In six other cases, ωB97M-V's values on a cluster lay a mean 0.07 eV (6%) from its values on the whole slab in our DFT code, mostly binding more, and 0.19 eV (25%) for one adsorption.", "zero_point_terms": "They are harmonic, from the vibrations of 16 atoms at and around the reacting bonds, with all the others held. Each is for r²SCAN+rVV10's own states, and needn't suit a method whose value is between others. DFT's are from central differences of 0.03 Å, which soften the turning of an X–H, so that a free H₂'s or HF's reads up to about 200i cm⁻¹. "}, "known_errors": ["This sort of step missed our check against measurements. Against 4 measured apparent activation energies, of silanes with silica's OH and of water with Al–CH₃, with zero-point terms added, r²SCAN+rVV10 was off by 0.27 eV on average (31% of their mean size), and too low in 2. On the same structures the error was 0.26 eV (30%) in HSE06-D3(BJ), 0.28 eV (33%) in rev-vdW-DF2, 0.48 eV (56%) in RPBE. Of 5 differences over 0.3 eV between those cases, r²SCAN+rVV10 had the right sign in 3, and was off by 0.45 eV (55%) on average. One reference was measured in supercritical CO₂, and one is our slope through two measured rates. No barrier of a metal precursor, or on a nitride, was checked. As a rough test of energies, one molecule's ligand exchanges in r²SCAN+rVV10 released this share of a whole cycle's measured heat, which includes the film's condensation: 72% for Al₂O₃. These checks, and any counts of repeated searches, are from calculations in our DFT code, another code. On our DFT code's structures for 81 cases, VASP's barriers and energies differed from that code's by a mean 0.016 eV in r²SCAN+rVV10 (1.4% of their mean size), by 0.009 eV or less in HSE06-D3(BJ) and RPBE (under 1%), and by 0.031 eV in rev-vdW-DF2 (3%). In the 38 quickest of 64 cases that were repeated whole, r²SCAN+rVV10's values differed by a median 0.013 eV (1%). But three of those searches ended with another path or site, and had values up to fourfold, or 1.5 eV, apart.", "In 97 random steps of this kind, searched with one potential, a second search with twice the tries found a path more than 0.1 eV lower, or one with no barrier, in 16, where barriers averaged 0.9 eV. Three slower ones hadn't ended, and neither search can find a mechanism that wasn't among its routes.", "In our DFT code, a finer k-mesh moved barriers and reaction energies by under 0.01 eV on average (under 1%), and by 0.17 eV at most.", "Energies are electronic ones, extrapolated to no smearing, with no zero-point, thermal or entropy terms and no spin–orbit coupling. They hold for this slab and coverage, and the slab's size wasn't varied for this case."], "reacting_bonds": {"site_and_mechanism": "at the grafted B, with the molecule's proton passed on by an OH bonded to one Si", "bonds_to_form": ["B112–O121", "H122–O104", "H108–C113"], "bonds_to_break": ["O121–H122", "O104–H108", "B112–C113"]}, "outcome": "One saddle was found on the path.", "values": [{"quantity": "barrier", "definition": "The energy of the saddle less that of the adsorbed complex. The path itself starts 0.09 eV above the latter, and no barrier between those two was calculated.", "eV": {"r²SCAN+rVV10": 1.39, "CCSD(T) on a cluster": 1.7, "HSE06-D3(BJ)": 1.5, "rev-vdW-DF2": 1.31, "RPBE": 1.66, "ωB97M-V on a cluster": 1.64}, "agreement": "The slab's 3 methods with dispersion span 0.19 eV, or 14% of r²SCAN+rVV10's value.", "zero_point_term_to_add_eV": {"r²SCAN+rVV10": -0.11}}, {"quantity": "saddle's energy from the gas", "definition": "The energy of the saddle less that of the reactants apart. It's negative where the saddle lies below the gas's level.", "eV": {"r²SCAN+rVV10": 0.66, "CCSD(T) on a cluster": 1.0, "HSE06-D3(BJ)": 0.77, "rev-vdW-DF2": 0.63, "RPBE": 1.26, "ωB97M-V on a cluster": 0.93}, "agreement": "The slab's 3 methods with dispersion agree on the sign, and span 0.14 eV, or 21% of r²SCAN+rVV10's value. RPBE, without dispersion, has the same sign as r²SCAN+rVV10.", "zero_point_term_to_add_eV": {"r²SCAN+rVV10": 0.01}}, {"quantity": "reverse barrier", "definition": "The energy of the saddle less that of the path's end.", "eV": {"r²SCAN+rVV10": 2.32, "CCSD(T) on a cluster": 2.63, "HSE06-D3(BJ)": 2.37, "rev-vdW-DF2": 2.21, "RPBE": 2.6, "ωB97M-V on a cluster": 2.55}, "agreement": "The slab's 3 methods with dispersion span 0.16 eV, or 7% of r²SCAN+rVV10's value.", "zero_point_term_to_add_eV": {"r²SCAN+rVV10": -0.07}}, {"quantity": "adsorption energy", "definition": "The energy of the adsorbed complex less that of the reactants apart. It's negative where the gas binds, before it reacts. Only places near the reacting sites were searched.", "eV": {"r²SCAN+rVV10": -0.73, "CCSD(T) on a cluster": -0.7, "HSE06-D3(BJ)": -0.72, "rev-vdW-DF2": -0.68, "RPBE": -0.4, "ωB97M-V on a cluster": -0.71}, "agreement": "The slab's 3 methods with dispersion agree on the sign, and span 0.05 eV, or 7% of r²SCAN+rVV10's value. RPBE, without dispersion, has the same sign as r²SCAN+rVV10.", "zero_point_term_to_add_eV": {"r²SCAN+rVV10": 0.12}}, {"quantity": "reaction energy", "definition": "The energy of the products apart less that of the reactants apart. It's negative where the step releases energy. The surface after was relaxed from this path's end, and may not be in its lowest form.", "eV": {"r²SCAN+rVV10": -1.52, "CCSD(T) on a cluster": -1.49, "HSE06-D3(BJ)": -1.46, "rev-vdW-DF2": -1.48, "RPBE": -1.5, "ωB97M-V on a cluster": -1.48}, "agreement": "The slab's 3 methods with dispersion agree on the sign, and span 0.06 eV, or 4% of r²SCAN+rVV10's value. RPBE, without dispersion, has the same sign as r²SCAN+rVV10.", "zero_point_term_to_add_eV": {"r²SCAN+rVV10": 0.07}}, {"quantity": "reaction energy to the lowest product found", "definition": "The same equation's energy, to the lowest product of a separate search over sites and conformers, which a learned potential proposed and DFT relaxed. No path to that product was calculated. This case's series take this value. Its route or site, before it relaxed: at the grafted B, with the molecule's proton passed on by an OH bonded to one Si. In it O105 is bonded to H122 and Si82; B112 is bonded to O98, O121 and C113; O121 is bonded to H123 and B112; H122 is bonded to O105.", "eV": {"r²SCAN+rVV10": -1.66, "HSE06-D3(BJ)": -1.57, "rev-vdW-DF2": -1.57, "RPBE": -1.5}, "agreement": "The slab's 3 methods with dispersion agree on the sign, and span 0.09 eV, or 5% of r²SCAN+rVV10's value. RPBE, without dispersion, has the same sign as r²SCAN+rVV10."}, {"quantity": "reaction energy before anything leaves", "definition": "The energy of the path's end less that of the reactants apart.", "eV": {"r²SCAN+rVV10": -1.66, "CCSD(T) on a cluster": -1.62, "HSE06-D3(BJ)": -1.6, "rev-vdW-DF2": -1.58, "RPBE": -1.34, "ωB97M-V on a cluster": -1.62}, "agreement": "The slab's 3 methods with dispersion agree on the sign, and span 0.08 eV, or 5% of r²SCAN+rVV10's value. RPBE, without dispersion, has the same sign as r²SCAN+rVV10.", "zero_point_term_to_add_eV": {"r²SCAN+rVV10": 0.08}}, {"quantity": "desorption energy of what leaves", "definition": "The energy of the products apart less that of the path's end. It includes the surface's relaxation afterwards, and no barrier to it was searched for.", "eV": {"r²SCAN+rVV10": 0.14, "CCSD(T) on a cluster": 0.13, "HSE06-D3(BJ)": 0.13, "rev-vdW-DF2": 0.11, "RPBE": -0.17, "ωB97M-V on a cluster": 0.14}, "agreement": "The slab's 3 methods with dispersion agree on the sign, and span 0.03 eV, or 21% of r²SCAN+rVV10's value. RPBE, without dispersion, has the opposite sign to r²SCAN+rVV10.", "zero_point_term_to_add_eV": {"r²SCAN+rVV10": -0.01}}], "rate_constants": {"about": "log₁₀ of rates in s⁻¹ over one saddle at one site, by harmonic transition-state theory. Each takes its method's energies, and r²SCAN+rVV10's quantum vibrations of the atoms that the zero-point terms cover, with those under 50 cm⁻¹ raised to that. The spread is that of the methods with dispersion. It isn't the whole error, since tunnelling, other paths, anharmonic motion and the other atoms' entropy are left out. None is given where a barrier is too low for the theory, or from a molecule that the method binds by under 3kT. They haven't been checked against measurements, and aren't rates of growth or etching.", "tables": [{"of": "From the gas over the saddle. It's for a free site and an ideal gas at 1 Torr, and holds while adsorbed molecules mostly desorb again. None is given where they would mostly fill the site.", "rates": [{"celsius": 100, "log10_per_second": {"r²SCAN+rVV10": -8.6, "CCSD(T) on a cluster": -13.2, "HSE06-D3(BJ)": -10.2, "rev-vdW-DF2": -8.2, "RPBE": -16.8, "ωB97M-V on a cluster": -12.2}, "spread_in_decades": 5.0}, {"celsius": 200, "log10_per_second": {"r²SCAN+rVV10": -6.9, "CCSD(T) on a cluster": -10.6, "HSE06-D3(BJ)": -8.2, "rev-vdW-DF2": -6.6, "RPBE": -13.4, "ωB97M-V on a cluster": -9.8}, "spread_in_decades": 4.0}, {"celsius": 300, "log10_per_second": {"r²SCAN+rVV10": -5.9, "CCSD(T) on a cluster": -8.9, "HSE06-D3(BJ)": -6.9, "rev-vdW-DF2": -5.6, "RPBE": -11.2, "ωB97M-V on a cluster": -8.3}, "spread_in_decades": 3.3}, {"celsius": 400, "log10_per_second": {"r²SCAN+rVV10": -5.1, "CCSD(T) on a cluster": -7.7, "HSE06-D3(BJ)": -6.0, "rev-vdW-DF2": -4.9, "RPBE": -9.6, "ωB97M-V on a cluster": -7.1}, "spread_in_decades": 2.8}]}, {"of": "From the adsorbed complex over the saddle. The molecule can desorb instead, so this doesn't rank gases by how readily they react.", "rates": [{"celsius": 100, "log10_per_second": {"r²SCAN+rVV10": -6.2, "CCSD(T) on a cluster": -10.3, "HSE06-D3(BJ)": -7.6, "rev-vdW-DF2": -5.1, "RPBE": -9.8, "ωB97M-V on a cluster": -9.5}, "spread_in_decades": 5.2}, {"celsius": 200, "log10_per_second": {"r²SCAN+rVV10": -2.7, "CCSD(T) on a cluster": -6.0, "HSE06-D3(BJ)": -3.8, "rev-vdW-DF2": -1.9, "RPBE": -5.6, "ωB97M-V on a cluster": -5.3}, "spread_in_decades": 4.1}, {"celsius": 300, "log10_per_second": {"r²SCAN+rVV10": -0.4, "CCSD(T) on a cluster": -3.1, "HSE06-D3(BJ)": -1.3, "rev-vdW-DF2": 0.3, "RPBE": -2.8, "ωB97M-V on a cluster": -2.6}, "spread_in_decades": 3.4}, {"celsius": 400, "log10_per_second": {"r²SCAN+rVV10": 1.2, "CCSD(T) on a cluster": -1.1, "HSE06-D3(BJ)": 0.4, "rev-vdW-DF2": 1.7, "RPBE": -0.9, "ωB97M-V on a cluster": -0.7}, "spread_in_decades": 2.8}]}, {"of": "Backwards from the path's end over the saddle. The molecule can desorb instead, so this doesn't rank gases by how readily they react.", "rates": [{"celsius": 100, "log10_per_second": {"r²SCAN+rVV10": -21.5, "CCSD(T) on a cluster": -25.7, "HSE06-D3(BJ)": -22.2, "rev-vdW-DF2": null, "RPBE": null, "ωB97M-V on a cluster": -24.7}}, {"celsius": 200, "log10_per_second": {"r²SCAN+rVV10": -15.4, "CCSD(T) on a cluster": null, "HSE06-D3(BJ)": null, "rev-vdW-DF2": null, "RPBE": null, "ωB97M-V on a cluster": null}}]}]}, "notes": ["HSE06-D3(BJ)'s exact exchange is on VASP's coarser grid (PRECFOCK = Fast). "], "states": {"about": "All of these are r²SCAN+rVV10's, unless a key names another method. An atom's number is its place in the cell, and a bonded neighbour is any atom within about 1.3 times the sum of the covalent radii, which at a saddle can be a mere contact. Energies count from the surface before the step, with any arriving gas far away. An imaginary wavenumber is from DFT's curvature along a direction that the optimiser's model gave, so its size is roughly a lower limit. Stiff vibrations are the harmonic ones above 1300 cm⁻¹, of the atoms around the reacting bonds alone. A slab's gap and edges are those of the whole thin slab at its k-points, surface states and underside included, so they aren't the material's own. Where a molecule has no bound empty level, its LUMO is a state of its box. The dipole is the whole cell's, and is positive where its positive end is on top. Bader's charges are from VASP's smooth valence density, in basins that critic2 found, and in tests lay up to 0.23 e from those of our DFT code (about 6% of Si's, and 10% of H's). ", "in_order": [{"state": "the surface before the step", "is": "a minimum", "lengths_Å": {"H108–C113": 3.48, "O104–H108": 0.97, "B112–C113": 1.57}, "bonded_neighbours_Å": {"O104": "H108 0.97, Si81 1.62", "H108": "O104 0.97", "B112": "O98 1.38, C113 1.57, C117 1.57", "C113": "H115 1.09, H114 1.09, H116 1.10, B112 1.57"}, "bader_charges_e": {"O104": -1.49, "H108": 0.69, "B112": 2.13, "C113": -0.64}, "gap_eV": {"r²SCAN+rVV10": 5.89, "HSE06-D3(BJ)": 6.81}, "band_edges_from_the_vacuum_eV": {"r²SCAN+rVV10": {"highest_filled": -7.34, "lowest_empty": -1.45}, "HSE06-D3(BJ)": {"highest_filled": -8.09, "lowest_empty": -1.28}}, "dipole_e_Å": 0.01}, {"state": "the arriving gas", "is": "a molecule of H₂O", "lengths_Å": {"O121–H122": 0.96}, "stiff_vibrations_per_cm": [1629, 3778, 3882], "bonded_neighbours_Å": {"O121": "H122 0.96, H123 0.96", "H122": "O121 0.96"}, "bader_charges_e": {"O121": -1.25, "H122": 0.62}, "homo_lumo_gap_eV": {"r²SCAN+rVV10": 7.19, "HSE06-D3(BJ)": 7.95}}, {"state": "the adsorbed complex", "is": "a minimum off the path, the lowest that was found with the gas whole, which may lie at another site", "energy_eV": -0.73, "lengths_Å": {"O121–H122": 0.96, "O121–H101": 1.76, "H123–O106": 1.77}, "bonded_neighbours_Å": {"H101": "O97 0.98", "O106": "H110 0.97, Si83 1.64", "O121": "H122 0.96, H123 0.98", "H122": "O121 0.96", "H123": "O121 0.98"}, "bader_charges_e": {"H101": 0.69, "O106": -1.49, "O121": -1.32, "H122": 0.66, "H123": 0.68, "sum over the atoms from the gas": 0.02}, "gap_eV": {"r²SCAN+rVV10": 5.84, "HSE06-D3(BJ)": 6.66}, "dipole_e_Å": 0.34}, {"state": "the path's start", "is": "a minimum", "energy_eV": -0.64, "lengths_Å": {"B112–O121": 2.73, "H122–O104": 1.86, "H108–C113": 3.18, "O121–H122": 0.98, "O104–H108": 0.97, "B112–C113": 1.57}}, {"state": "the saddle", "is": "a saddle", "energy_eV": 0.66, "lengths_Å": {"B112–O121": 1.55, "H122–O104": 1.07, "H108–C113": 1.39, "O121–H122": 1.42, "O104–H108": 1.26, "B112–C113": 1.76}, "angles_deg": {"H122–O121–B112": 101, "C113–B112–O121": 111, "O121–H122–O104": 153, "H108–O104–H122": 86, "O104–H108–C113": 162, "B112–C113–H108": 81}, "imaginary_wavenumber_per_cm": 1179, "bonded_neighbours_Å": {"O104": "H122 1.07, H108 1.26, Si81 1.66", "H108": "O104 1.26, C113 1.39", "B112": "O98 1.44, O121 1.55, C117 1.60, C113 1.76", "C113": "H116 1.09, H115 1.09, H114 1.12, H108 1.39, B112 1.76", "O121": "H123 0.96, B112 1.55", "H122": "O104 1.07"}, "bader_charges_e": {"O104": -1.43, "H108": 0.53, "B112": 2.17, "C113": -0.68, "O121": -1.39, "H122": 0.67}, "gap_eV": {"r²SCAN+rVV10": 5.51, "HSE06-D3(BJ)": 6.36}, "dipole_e_Å": 0.25}, {"state": "the path's end", "is": "a minimum", "energy_eV": -1.66, "lengths_Å": {"B112–O121": 1.38, "H122–O104": 0.96, "H108–C113": 1.09, "O121–H122": 3.36, "O104–H108": 3.48, "B112–C113": 3.39}, "bonded_neighbours_Å": {"O104": "H122 0.96, Si81 1.62", "H108": "C113 1.09", "B112": "O98 1.36, O121 1.38, C117 1.56", "C113": "H108 1.09, H114 1.09, H115 1.09, H116 1.09", "O121": "H123 0.96, B112 1.38", "H122": "O104 0.96"}, "bader_charges_e": {"O104": -1.47, "H108": -0.03, "B112": 2.24, "C113": 0.07, "O121": -1.43, "H122": 0.68}, "gap_eV": {"r²SCAN+rVV10": 6.57, "HSE06-D3(BJ)": 7.61}, "dipole_e_Å": 0.22}, {"state": "the surface after the step", "is": "a minimum", "lengths_Å": {"B112–O121": 1.37, "H122–O104": 0.96, "O121–H122": 4.48}, "bonded_neighbours_Å": {"O104": "H122 0.96, Si81 1.62", "B112": "O98 1.36, O121 1.37, C117 1.56", "O121": "H123 0.96, B112 1.37", "H122": "O104 0.96"}, "bader_charges_e": {"O104": -1.48, "B112": 2.24, "O121": -1.43, "H122": 0.68}, "gap_eV": {"r²SCAN+rVV10": 6.59, "HSE06-D3(BJ)": 7.63}, "band_edges_from_the_vacuum_eV": {"r²SCAN+rVV10": {"highest_filled": -7.81, "lowest_empty": -1.23}, "HSE06-D3(BJ)": {"highest_filled": -8.74, "lowest_empty": -1.11}}, "dipole_e_Å": 0.24}, {"state": "the leaving gas", "is": "a molecule of CH₄", "lengths_Å": {"H108–C113": 1.09}, "bonded_neighbours_Å": {"H108": "C113 1.09", "C113": "H115 1.09, H108 1.09, H114 1.09, H116 1.09"}, "bader_charges_e": {"H108": -0.05, "C113": 0.07}, "homo_lumo_gap_eV": {"r²SCAN+rVV10": 9.68, "HSE06-D3(BJ)": 10.15}}]}, "structures": {"about": "Positions in Å of the reacting groups and the atoms that hold them, with the vacuum along +z. The slab is periodic in its plane, so two bonded atoms may be printed a cell apart. The minima and saddles are r²SCAN+rVV10's.", "the path's start": "Si81 5.07 12.27 12.76; O98 1.13 11.26 13.82; O104 4.84 11.63 14.24; H108 4.78 10.67 14.30; B112 1.10 10.96 15.16; C113 2.06 9.86 15.74; H114 2.78 9.46 15.02; H115 1.47 9.02 16.12; H116 2.62 10.24 16.61; C117 -0.01 11.66 16.02; O121 2.76 13.11 15.50; H122 3.49 12.60 15.08; H123 3.12 13.42 16.33", "the saddle": "Si81 5.02 12.32 12.76; O98 1.47 11.40 13.73; O104 4.64 11.80 14.28; H108 3.87 10.86 14.59; B112 1.93 11.35 15.09; C113 3.05 10.00 15.31; H114 3.88 9.50 14.76; H115 2.28 9.25 15.11; H116 3.35 9.96 16.36; C117 0.78 11.18 16.19; O121 2.65 12.71 15.31; H122 3.92 12.43 14.76; H123 2.67 12.91 16.25", "the path's end": "Si81 5.07 12.29 12.80; O98 1.38 11.30 13.77; O104 4.96 11.66 14.28; H108 3.03 8.88 15.12; B112 0.72 11.49 14.95; C113 2.31 8.65 15.91; H114 2.71 7.84 16.51; H115 1.37 8.35 15.46; H116 2.16 9.53 16.54; C117 -0.59 10.75 15.36; O121 1.31 12.46 15.73; H122 4.16 11.18 14.50; H123 0.86 12.60 16.57"}, "run_times": ["search for the lowest product with the learned potential PET-MAD and D3(BJ), 2 runs (123 to 125 atoms): 473 to 1,102 s each on 16 vCPUs (AMD EPYC, Intel Xeon).", "first guesses at the step's saddles with the learned potential PET-MAD and D3(BJ), 2 runs (123 to 125 atoms): 390 to 500 s each on 16 vCPUs (AMD EPYC).", "relaxations with a learned potential, and not DFT, 3 runs (118 to 123 atoms): 37 to 45 s each on one shared H100.", "checks of the proposed structures with the learned potential PET-MAD and D3(BJ), 3 runs (123 to 125 atoms): 53 to 832 s each on 8 vCPUs (AMD EPYC, Intel Xeon).", "search for the step's paths with the learned potential PET-MAD and D3(BJ) (123 atoms): 5,563 s on 16 vCPUs (AMD EPYC).", "searches for saddles and their ends with a learned potential, and not DFT, 3 runs (123 atoms): 11 to 230 s each on one shared H100.", "single points of a molecule or a capped cluster in HSE06-D3(BJ), ωB97M-V, r²SCAN+rVV10, in a triple-zeta basis, in PySCF, 7 runs (3 to 20 atoms): 14 to 172 s each on 8 vCPUs (AMD EPYC, Intel Xeon).", "CCSD(T) of a molecule or a capped cluster in a triple-zeta basis, with MP2 in a quadruple-zeta one, in PySCF, 4 runs (3 to 17 atoms): 9 to 154 s each on 8 vCPUs (AMD EPYC, Intel Xeon).", "CCSD(T) of a molecule or a capped cluster in a triple-zeta basis, with MP2 in a quadruple-zeta one, in PySCF, 3 runs (20 atoms): 167 to 289 s each on 16 vCPUs (AMD EPYC, Intel Xeon)."]}